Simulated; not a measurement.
{"formula": "AgS", "space_group": "Cmcm", "property": "relaxed structure and formation energy", "method": {"name": "r²SCAN", "program": "dft", "known_error": "On compounds other than oxides and halides in our tests, it missed measured formation enthalpies by 0.06 eV per atom and volumes by 1.6% on average. Its competing phases and elements may have used any of our builds. Put on one zero, their energies agreed within 0.13 meV per atom in nine of ten, but about one magnetic run in fifty ended in another state."}, "notes": ["A learned potential took the relaxation's first steps, and DFT finished it. No distortion of lower symmetry was looked for, except any that an order of spins or orbitals brings, so the crystal may be unstable against one.", "The hull is built from a list of measured and predicted phases of these elements, in the same method. Most of those were relaxed by a learned potential and then loosely by DFT, which in a few left the potential's cell as it was.", "In our tests the cohesive energies of 22 transition metals missed by 0.4 eV per atom on average, and a compound carries its elements' errors in proportion.", "The states at the Fermi level are averaged over about 0.1 eV.", "A label such as Ag1 counts that element's sites, in the structure's order.", "The formation energy is relative to fcc Ag and orthorhombic S₈."], "caution": "Some of these results are doubtful; see the notes after them.", "structure": {"cell": {"a": 4.138, "b": 7.286, "c": 17.483}, "sites": [["Ag", "4c", 0, 0.0917, 0.25], ["Ag", "8f", 0, 0.1579, 0.606], ["S", "4c", 0, 0.7609, 0.25], ["S", "8f", 0, 0.4935, 0.5589]], "relaxed_in": "r²SCAN", "before_relaxation": {"source": "a guess, made by putting other elements into another crystal's structure, and relaxing or resizing it with learned potentials", "space_group": "Cmcm", "cell": {"a": 4.183, "b": 7.292, "c": 17.346}, "sites": [["Ag", "4c", 0, 0.0847, 0.25], ["Ag", "8f", 0, 0.1571, 0.6072], ["S", "4c", 0, 0.7509, 0.25], ["S", "8f", 0, 0.495, 0.5597]]}}, "values": {"formation_energy_eV_per_atom": -0.066, "energy_above_hull_meV_per_atom": 37, "cohesive_energy_eV_per_atom": 2.98, "band_gap_eV": 0.0, "states_at_fermi_level_per_eV_per_atom": 0.31, "unenhanced_sommerfeld_coefficient_mJ_per_K2_per_mol_of_atoms": 0.74, "density_g_per_cm3": 5.29, "volume_Å3_per_atom": 21.96, "magnetic_order": "none", "dimensions_of_bonding": 3, "is_polar": false, "nearest_neighbours_Å": {"S–S": 2.06, "Ag–S": 2.41}, "neighbours": {"Ag1": "3 S at 2.41 Å and 2 Ag at 3.11 Å [AgS₃ trigonal plane]", "Ag2": "4 S (2 at 2.53, 1 at 2.58 and 1 at 2.59 Å) and 1 Ag at 3.11 Å [AgS₄ tetrahedron, angles 95 to 115°]", "S1": "5 Ag (3 at 2.41 and 2 at 2.59 Å)", "S2": "1 S at 2.06 Å and 3 Ag (2 at 2.53 and 1 at 2.58 Å)"}, "lowest_mixture_of_other_formulas": [{"formula": "AgS2", "space_group": "Pa-3", "share_of_atoms": 0.5, "formation_energy_eV_per_atom": -0.08, "structure_is_by_analogy": true}, {"formula": "Ag2S", "space_group": "Cmcm", "share_of_atoms": 0.5, "formation_energy_eV_per_atom": -0.125, "structure_is_from": "the Materials Project"}], "energy_above_that_mixture_meV_per_atom": 37}, "notes_on_the_results": {"notes": ["Through its 3 S, Ag1 shares corners with 12 Ag (Ag–S–Ag 77 to 121°). Through its 4 S, Ag2 shares corners with 10 Ag (Ag–S–Ag 77 to 154°).", "Another structure of this formula, one built by analogy with a form of CuS, in space group P6_3/mmc, lies 3 meV per atom above the crystal, which counts as a tie, and has nearly the same volume.", "The relaxed crystal is itself among the listed phases, one built by analogy with a form of CuS.", "No lower state came from starting with parallel spins."]}, "run_times": {"relaxation_and_ground_state": ["The learned potential PET-MAD, first guess at the structure, which DFT may not use (12 atoms): 8 s on 4 vCPUs (AMD EPYC).", "r²SCAN single point, 4 runs (12 atoms): from 16 s (120 k-points, light settings) to 33 s (120 k-points, spin-polarised, light settings) on 4 vCPUs (Intel Xeon), summing to 1.8 min.", "r²SCAN single point (12 atoms, 432 k-points): 13 s on 16 vCPUs (Intel Xeon).", "r²SCAN relaxation, 2 runs (12 atoms): 13 s (225 k-points, 6 steps) and 19 s (432 k-points, 5 steps) on 16 vCPUs.", "r²SCAN single point with band energies (12 atoms, 192 k-points, bands at 187 k-points): 14 s on 16 vCPUs (AMD EPYC).", "Together these used 23 vCPU-minutes."]}}